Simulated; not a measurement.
{"kind": "the pinning of a ferroelectric domain wall by a point defect", "material": "Hf₀.₅Zr₀.₅O₂ (ordered, in planes that alternate along c)", "phase": "the polar orthorhombic phase (Pca2₁), with its long axis a, its polar and spacer layers of oxygen stacked along b, and its polar axis c. Its non-polar parent is taken as the cubic fluorite", "condition": "a bulk crystal strained across its polar axis, by +1% in both directions, with c relaxed, as in a film", "wall": "180° wall on (010), with the tetragonal pattern kept and the polar layers in register", "domains": "B is A under the operation (−a,b,−c) about a cation's site of the cubic fluorite. The tetragonal pattern is the oxygen columns' alternating shift along a.", "route": "As the wall moves, each oxygen stays within its own tetrahedron of cations.", "defect": "N in place of O, with a charge of −1", "site": "at (0.25, 0.75, 0.25) of the non-polar parent's cell. The oxygen's site has 3 cation neighbours in A and 3 in B", "method": "Plane-wave PAW DFT at 0 K, with no applied field and no zero-point energy, in our DFT code, whose builds are named with the runs below. The main method is r²SCAN+rVV10, on whose forces the structures were relaxed. The periodic cell has 216 sites and two walls, and is 46 Å long. Its vectors are held at the clean cell's, midway through a step. The defect repeats every 7.3 Å along the wall, one to 53 Å², and every energy is for that area. A uniform background balances its charge, with no correction. Its images make a charged sheet, whose field can attract a wall that is more polarisable than a domain. One wall was put at 4 places, 5.1 Å apart. At each, the defect began on its own site, wherever the switching had carried that, and its diffusion wasn't searched. Deep in a domain the defect lies 12.8 Å or more from either wall. Each time DFT relaxed it, the learned potential PET-MAD then relaxed 11 shaken copies, and DFT tried the lowest other forms that it found, and those from the wall's other places, if any. PET-MAD also relaxed up to 14 starts each time with one nearby oxygen moved by about 1 Å. DFT tried up to three low forms from those, and any like forms from the other places, short of a hop, which lowered none of the structures. Switching carries the defect along, and a wall that leaves it behind wasn't calculated. A wall's stated distance leaves out any slide or lean of under a fifth of a step. At its lowest place, the host's moves and any empty site count from a clean cell whose wall lies only about there, which can shift them by 0.1 Å or more. A climbing elastic band joins each place to the next. It began on the clean wall's path, and on another too where PET-MAD found a lower one from other orders of the moving rows. The values in r²SCAN, PBEsol, LDA and HSE06 are single points on the main method's structures, stretched to each one's own lattice, which tend to agree better than separate relaxations would. At this wall the LDA can favour the form halfway through a step, where it usually has no point. So its barriers, which count from a band's ends, can lie far under its highest climbs, as they did by 21 to 69% in three alloys that are rich in Zr. Our DFT code's energies are on a shifted 2×2×1 k-mesh, at a cutoff of 540 eV (510 in HSE06). Its search for lower electronic states was on for each of those points, which were closed shells, without spin.", "numerical_checks": "For 55 cases in AlN, GaN and ZnO, a cell of 1.5 or 2 times the area, with longer columns, changed 54 bindings by 0.012 eV on average (7% of their mean size, and 0.15 eV at most, though some under 0.04 eV rose by half or more), and one by 0.22 eV, or 46% (GaN's N vacancy with a charge of +3, which took another form in the wider cell). But the barrier through the defect, less the clean wall's, fell in 46 of the 47 that have one, on average by about 100% of its mean size, and in nine enough to change its sign. For three defects in PbTiO₃, at 2.25 times the area, those two changes were 27% and 87%. For six at HfO₂'s Pbca wall, at twice the area, they were 7% and 104%, and for a charged vacancy the second changed sign. At another of HfO₂'s (010) walls three bindings fell by 8 to 38%, most for a charged vacancy that had held the wall partway through a step. So barriers, and such bindings, hold only for the cell that is named. Other walls of fluorites, and the niobates, hadn't been compared so. In 16 cases VASP's bindings on the same structures differed by 4% on average. Three times as many shaken copies changed none of 15 defects in AlN, HfO₂ and PbTiO₃ by over 1 meV, but shakes can miss a lower form altogether. Only fluorites can have had such starts, and the method says if they did. ", "series": ["The 180° wall on (010), with the tetragonal pattern kept and the polar layers in register, moving so that each oxygen stays within its own tetrahedron of cations, in Hf₀.₅Zr₀.₅O₂ (ordered, in planes that alternate along c), a bulk crystal strained across its polar axis, by +1% in both directions, with c relaxed, as in a film, with a defect at (0.25, 0.75, 0.25) of the non-polar parent's cell, in a supercell of 216 sites, changing the defect", "The 180° wall on (010), with the tetragonal pattern kept and the polar layers in register, moving so that each oxygen stays within its own tetrahedron of cations, in Hf₀.₅Zr₀.₅O₂ (ordered, in planes that alternate along c), with N in place of O, with a charge of −1, at (0.25, 0.75, 0.25) of the non-polar parent's cell, changing the biaxial strain"], "lab_check": "No measured wall energy, barrier or binding energy was found for HfO₂ or ZrO₂, so these values are unchecked. Of the first twelve 180° walls calculated in Hf₀.₅Zr₀.₅O₂, the main method's lowest is the one that is locally Pbca, which is the one that has been imaged (PMC8814215). That is a weak test, since earlier calculations agree. A preprint's line scans find more La at two of HfO₂'s walls than in the domains (arXiv:2603.15041), and our mark, set beforehand, was that La paired with a vacancy binds by over 0.05 eV at more than half of the walls. It does so at four of the six that were calculated, one of them by only 0.07 eV, and the other two give no binding, since the vacancy hops. That too is weak, as it tests only a sign, and our rule for telling a hop was settled after those runs.", "doubts": ["Some of these results are doubtful; see the notes after them."], "frame": "The wall lies in the xy plane, with the domain A above it and B below, and a step moves it upwards, so that B grows. From the non-polar parent, A's cations are shifted against its anions towards +x, and B's towards −x, and at a 90° wall both towards +z as well. A row is a line of atoms along x.", "meanings": "The binding energy is how far the lowest of the wall's places lies below the defect deep in the domain that it prefers. It's about zero or negative for a defect that repels the wall. It's counted from the named site, and another may be far lower even in a domain. The highest climb is the largest rise from any place to a later one as the wall passes, where steps beyond those calculated are taken to have the clean barrier.", "binding_energy_eV": {"r²SCAN+rVV10": 0.134, "r²SCAN": 0.148, "PBEsol": 0.16, "LDA": 0.238, "HSE06": 0.172}, "energy_deep_in_B_less_that_deep_in_A_eV": {"r²SCAN+rVV10": -0.021, "r²SCAN": -0.013, "PBEsol": -0.015, "LDA": -0.016, "HSE06": -0.014}, "clean_wall's_barrier_eV": {"r²SCAN+rVV10": 0.187, "r²SCAN": 0.203, "PBEsol": 0.179, "LDA": 0.138, "HSE06": 0.206}, "highest_climb_to_pass_the_defect_upwards_and_downwards_eV": {"r²SCAN+rVV10": [0.331, 0.342], "r²SCAN": [0.351, 0.365], "PBEsol": [0.347, 0.354], "LDA": [0.403, 0.392], "HSE06": [0.378, 0.391]}, "agreement": "The methods agree on the sign of the defect's binding energy to the wall, and span 44% of the largest value. The methods agree on the sign of the highest climb to pass the defect, in the harder direction, less the clean wall's barrier, and span 42% of the largest value.", "as_the_wall_passes": {"states": ["defect deep in A", "wall 7.7 Å below the defect", "top of band 1", "wall 2.5 Å below the defect", "top of band 2", "wall 0.1 Å below the defect", "top of band 3", "wall 7.6 Å above the defect", "defect deep in B"], "energies_eV": {"r²SCAN+rVV10": [0.0, -0.013, 0.09, -0.155, -0.144, -0.155, 0.176, -0.028, -0.021], "r²SCAN": [0.0, -0.014, 0.1, -0.162, -0.133, -0.122, 0.18, -0.022, -0.013], "PBEsol": [0.0, -0.012, 0.084, -0.171, -0.162, -0.176, 0.171, -0.023, -0.015], "LDA": [0.0, -0.013, 0.047, -0.177, -0.205, -0.254, 0.149, -0.023, -0.016], "HSE06": [0.0, -0.015, 0.097, -0.185, -0.159, -0.15, 0.167, -0.025, -0.014]}}, "in_r²SCAN+rVV10": {"clean_wall_energy_mJ_per_m2": 322, "single_domain": {"lattice_Å": {"a": 5.303, "b": 5.089, "c": 5.032}, "tensile_stress_GPa": {"a": 4.4, "b": 4.6, "c": 0.0}, "change_of_polarisation_as_the_wall_passes_by_Berry_phases_µC_per_cm2": 100.6}, "deep_in_A": {"N in place of O": {"distances_to_the_nearest_counter_ions_Å": [2.01, 2.07, 2.09, 3.17], "Bader_charge": -1.69}, "furthest_move_of_a_host_atom": "O, by 0.09 Å"}, "deep_in_B": {"N in place of O": {"distances_to_the_nearest_counter_ions_Å": [2.0, 2.09, 2.09, 3.29], "Bader_charge": -1.66}, "furthest_move_of_a_host_atom": "O, by 0.09 Å"}, "at_the_lowest_of_the_wall's_places": {"N in place of O": {"distances_to_the_nearest_counter_ions_Å": [2.06, 2.06, 2.25, 2.26], "Bader_charge": -1.74}, "furthest_move_of_a_host_atom": "O, by 0.15 Å"}}, "from_the_last_filled_level_to_the_first_empty_one_on_the_k-mesh_deep_in_A_deep_in_B_and_at_the_lowest_place_eV": {"about": "The charged sheet bends the bands across this cell, which can narrow these by 1 eV or more, and in a squat cell its images can widen them. So they're neither the crystal's gap nor a lone defect's level.", "r²SCAN+rVV10": [3.27, 3.34, 3.83], "HSE06": [4.11, 4.19, 4.77], "with_the_walls_and_no_defect": {"r²SCAN+rVV10": 4.42, "HSE06": 5.54}}, "structure_in_r²SCAN+rVV10": {"about": "The atoms within 3.9 Å of the defect at the lowest of the wall's places, in Å from it.", "atoms": ["N 0.000 0.000 0.000", "Hf -1.212 1.117 -1.228", "Zr 1.255 1.069 1.228", "Hf -1.154 -1.471 1.254", "Zr 1.186 -1.476 -1.231", "O -0.011 -2.632 0.007", "O -2.577 -0.532 0.100", "O 2.590 -0.516 -0.023", "O -0.106 -0.410 2.713", "O 0.151 -0.410 -2.724", "O -0.014 2.761 -0.004", "O 2.503 2.110 -0.038", "O -2.507 2.111 0.008", "O 0.003 2.214 -2.492", "O 0.035 2.218 2.493", "O -2.377 0.036 -2.583", "O 2.442 0.016 2.638", "O -2.608 0.055 2.708", "O 2.670 0.063 -2.661"]}, "notes_on_the_results": {"doubts": ["At 1 of its places the flat wall was no minimum, and all or part of it moved with no barrier.", "At its lowest place the wall is partway through a step. Holding it there costs more for a larger area, so the binding depends on the defects' spacing."]}, "run_times": ["r²SCAN+rVV10 relaxation of the unit cell in our DFT code, with starts or steps proposed by the learned potential PET-MAD, and its Berry phases, 2 runs (12 atoms): 55 to 118 s each on 8 vCPUs (AMD EPYC).", "r²SCAN+rVV10 relaxations and elastic bands of a clean wall in our DFT code, with starts or steps proposed by the learned potential PET-MAD and a rough term for long-range fields (108 atoms): 3,189 s on 16 vCPUs (Intel Xeon).", "r²SCAN+rVV10 single points in our DFT code, with a search for lower electronic states, 3 runs (108 to 216 atoms): 496 to 3,776 s each on 16 vCPUs (AMD EPYC, Intel Xeon).", "r²SCAN+rVV10 relaxations and elastic bands of the clean wall in the defect's cell, in our DFT code, with starts or steps proposed by the learned potential PET-MAD (216 atoms): 3,332 s on 32 vCPUs (Intel Xeon).", "r²SCAN+rVV10 relaxations of the defect with the wall at one place, in our DFT code, with starts or steps proposed by the learned potential PET-MAD, 6 runs (216 atoms): 424 to 782 s each on 16 vCPUs (AMD EPYC, Intel Xeon).", "r²SCAN+rVV10 relaxations in our DFT code, where the defect's forms at the wall's places differed, from each other's (216 atoms): 3,634 s on 16 vCPUs (Intel Xeon).", "a search by the learned potential PET-MAD for forms of the defect with one anion moved far, and r²SCAN+rVV10 relaxations in our DFT code of any low ones, 6 runs: 148 to 288 s each on 16 vCPUs (AMD EPYC, Intel Xeon).", "r²SCAN+rVV10 elastic bands of one step of the wall, in our DFT code, with starts or steps proposed by the learned potential PET-MAD, 3 runs (216 atoms): 2,519 to 3,549 s each on 16 vCPUs (AMD EPYC, Intel Xeon).", "r²SCAN relaxation of the unit cell in our DFT code, with starts or steps proposed by the learned potential PET-MAD, and its Berry phases, 2 runs (12 atoms): 61 to 97 s each on 8 vCPUs (AMD EPYC).", "r²SCAN single points in our DFT code, with a search for lower electronic states, 2 runs (216 atoms): 2,855 to 2,963 s each on 16 vCPUs (Intel Xeon).", "PBEsol relaxation of the unit cell in our DFT code, with starts or steps proposed by the learned potential PET-MAD, and its Berry phases, 2 runs (12 atoms): 62 to 91 s each on 8 vCPUs (AMD EPYC).", "PBEsol single points in our DFT code, with a search for lower electronic states, 2 runs (216 atoms): 517 to 930 s each on 16 vCPUs (Intel Xeon).", "LDA relaxation of the unit cell in our DFT code, with starts or steps proposed by the learned potential PET-MAD, and its Berry phases, 2 runs (12 atoms): 55 to 94 s each on 8 vCPUs (AMD EPYC).", "LDA single points in our DFT code, with a search for lower electronic states, 2 runs (216 atoms): 250 to 1,011 s each on 16 vCPUs (AMD EPYC, Intel Xeon).", "HSE06 relaxation of the unit cell in our DFT code, with starts or steps proposed by the learned potential PET-MAD, 2 runs (12 atoms): 60 to 105 s each on 8 vCPUs (AMD EPYC).", "HSE06 single points in our DFT code, with a search for lower electronic states, 2 runs (216 atoms): 3,801 to 9,930 s each on 32 vCPUs (Intel Xeon)."]}